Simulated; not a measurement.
{"formula": "MgZnTeSe", "space_group": "R3m", "property": "surface energy and band edges", "of": {"face": "(1 0 -1 4)", "terminations": ["Zn, with TeSe at 1.45 Å beneath it as cut", "Mg, with TeSe at 1.42 Å beneath it as cut"]}, "method": {"name": "r²SCAN+rVV10 on a slab, with HSE06 for the band edges that are marked so", "program": "dft", "known_error": "In our tests on ten faces, ionisation energies were on average 0.4 eV off in HSE06 and 0.8 in r²SCAN, and up to 1.1 and 1.7 too low (MgO), and seven faces' affinities 0.3 and 0.4 eV off on average, and up to 0.9 and 1.2; the surface energy is untested."}, "notes": ["The band edges are the crystal's own, and leave out the face's states in the gap, which either side may hold.", "The cut breaks 5.5 Zn–Te (2.63 Å), 2.8 Mg–Se (2.58 Å) and 2.8 Mg–Te (2.80 Å) bonds per nm², for the two new faces together.", "The slab's two sides differ, so its energy and stress are their means, and any pair of numbers is in the order of the terminations.", "The slab is bare and stoichiometric. A learned potential (PET-OMat) chose its cut and starting positions, from which r²SCAN+rVV10 relaxed it, with its middle held. A reconstruction may have been missed.", "The remaining notes are on the crystal's structure and ground state.", "The gap in r²SCAN+rVV10 is typically 20 to 30% too narrow, by our tests.", "With spin–orbit coupling a gap in r²SCAN+rVV10 is usually too narrow, so it needn't be nearer the real one than the gap without."], "caution": "Some of these results are doubtful; see the notes after them.", "structure": {"cell": {"a": 4.263, "c": 20.817}, "sites": [["Mg", "3a", 0, 0, 0], ["Zn", "3a", 0, 0, 0.4881], ["Te", "3a", 0, 0, 0.8654], ["Se", "3a", 0, 0, 0.37]], "relaxed_in": "r²SCAN+rVV10", "starting_structure": "a calculated one, made by putting other elements into a structure from the Materials Project or the Crystallography Open Database and relaxing it with the learned potential PET-OMat", "slab": {"atoms": 28, "thickness_A": 21.1, "surface_cell": {"a": 4.26, "b": 8.51, "gamma": 90.0}}}, "values": {"mean_surface_energy_J_per_m2": 0.65, "ionisation_energy_eV": [5.35, 5.5], "electron_affinity_eV": [3.18, 3.33], "ionisation_energy_hse06_eV": [5.59, 5.79], "electron_affinity_hse06_eV": [3.05, 3.25], "filled_surface_states_above_valence_top_eV": 0.48, "mean_tensile_surface_stress_averaged_over_directions_N_per_m": 0.5, "outer_atoms_move_out_from_slab_middle_A": [{"Zn": -1.32}, {"Mg": -1.23}]}, "ground_state": {"method": "r²SCAN+rVV10", "program": "dft", "energy_above_hull_meV_per_atom": 38, "magnetic_order": "none"}, "notes_on_the_results": {"notes": ["Relaxing moves Mg atoms by up to 2.2 Å, so the values are of a face that has rearranged, and may no longer end as it was cut.", "The values leave out spin–orbit coupling, which takes the crystal's gap from 2.17 to 1.92 eV, and can move both band edges."]}, "run_times": {"this_property": ["The learned potential PET-OMat, first guess at the structure, which DFT may not use (4 atoms): 7 s on 4 vCPUs (AMD EPYC).", "The learned potential PET-OMat, screening and relaxations of candidate slabs, 4 runs (at most 128 atoms): from 26 s (1 face) to 2.4 min (12 faces) on 16 vCPUs, summing to 4.3 min.", "r²SCAN+rVV10 single point, 7 runs: from 17 s (40 atoms, 10 k-points, cell with vacuum) to 2.1 min (48 atoms, 56 k-points, cell with vacuum) on 16 vCPUs (AMD EPYC), summing to 4.8 min.", "r²SCAN+rVV10 single point, 5 runs: from 15 s (4 atoms, 120 k-points) to 60 s (20 atoms, 15 k-points, cell with vacuum) on 4 vCPUs, summing to 2.5 min.", "r²SCAN+rVV10 single point, 3 runs: from 7 s (4 atoms, 108 k-points) to 41 s (28 atoms, 9 k-points, cell with vacuum) on 4 vCPUs, summing to 66 s.", "r²SCAN+rVV10 relaxation in a fixed cell (28 atoms, 9 k-points, cell with vacuum, 4 steps): 64 s on 4 vCPUs (Intel Xeon 6975P-C).", "r²SCAN+rVV10 relaxation in a fixed cell, 2 runs (cell with vacuum, 5 steps): 32 s (28 atoms, 8 k-points) and 38 s (40 atoms, 9 k-points) on 16 vCPUs (AMD EPYC).", "r²SCAN+rVV10 relaxation in a fixed cell (20 atoms, 8 k-points, cell with vacuum, 5 steps): 56 s on 4 vCPUs (Intel Xeon Platinum 8488C).", "r²SCAN+rVV10 single point with band energies, 2 runs (cell with vacuum): 48 s (28 atoms, 15 k-points, bands at 26 k-points) and 52 s (40 atoms, 9 k-points, bands at 20 k-points) on 16 vCPUs (AMD EPYC).", "r²SCAN+rVV10 single point with band energies, 2 runs (4 atoms, bands at 1 k-point): 6 s (64 k-points) and 7 s (108 k-points) on 4 vCPUs (AMD EPYC).", "HSE06 single point, 3 runs: from 8 s (4 atoms, 108 k-points) to 41 s (28 atoms, 4 k-points, cell with vacuum) on 16 vCPUs (AMD EPYC), summing to 87 s.", "Together these used 4.0 vCPU-hours.", "These runs were for 4 cuts of its faces together."]}}